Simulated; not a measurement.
{"formula": "Mg2Mn2Ta2O9", "space_group": "P-3c1", "property": "relaxed structure and formation energy", "method": {"name": "r²SCAN+U (U = 1.7 eV on Mn)", "program": "dft", "known_error": "On oxides and halides with a U in our tests, it missed measured formation enthalpies by 0.03 eV per atom and volumes by 1% on average. Its competing phases and elements may have used any of our builds. Put on one zero, their energies agreed within 0.13 meV per atom in nine of ten, but about one magnetic run in fifty ended in another state."}, "notes": ["A learned potential took the relaxation's first steps, and DFT finished it. No distortion of lower symmetry was looked for, except any that an order of spins or orbitals brings, so the crystal may be unstable against one.", "The values with spin–orbit coupling rest on a further run, with no atom moved and the spins started along c. All the others leave it out.", "The hull is built from a list of measured and predicted phases of these elements, in the same method. Most of those were relaxed by a learned potential and then loosely by DFT, which in a few left the potential's cell as it was.", "The energies of the metals with a U, and of O₂, F₂ and Cl₂, each have a shift that is fitted to measured formation enthalpies.", "A label such as O1 counts that element's sites, in the structure's order.", "The formation energy is relative to hcp Mg, Mn's fitted energy, bcc Ta and O₂'s fitted energy.", "Our list of phases has no other structure of this formula, so none was compared.", "The relaxed crystal is itself among the listed phases, one from the Materials Project.", "In our tests on oxides of divalent Mn or Ni, the gap in r²SCAN with a U was mostly too narrow, by up to 1.8 eV.", "r²SCAN+U can choose the wrong magnetic order, or give one to a crystal that really has none."], "structure": {"cell": {"a": 5.226, "c": 14.313}, "sites": [["Mg", "4d", "1/3", "2/3", 0.1907], ["Mn", "4d", "1/3", "2/3", 0.4794], ["Ta", "4c", 0, 0, 0.1456], ["O", "6f", 0.288, 0, 0.25], ["O", "12g", 0.0359, 0.3442, 0.5882]], "relaxed_in": "r²SCAN+U (U = 1.7 eV on Mn)", "before_relaxation": {"source": "a calculated one from the Materials Project", "space_group": "P-3c1", "cell": {"a": 5.299, "c": 14.448}, "sites": [["Mg", "4d", "1/3", "2/3", 0.192], ["Mn", "4d", "1/3", "2/3", 0.4804], ["Ta", "4c", 0, 0, 0.1455], ["O", "6f", 0.287, 0, 0.25], ["O", "12g", 0.034, 0.3425, 0.5883]]}}, "values": {"formation_energy_eV_per_atom": -2.905, "energy_above_hull_meV_per_atom": 0, "band_gap_eV": 3.36, "gap_is_direct": false, "least_direct_gap_eV": 3.58, "density_g_per_cm3": 6.52, "volume_Å3_per_atom": 11.29, "magnetic_order": "antiferromagnetic", "kind_of_order_is_decided_in_this_method": true, "net_moment_μB_per_formula_unit": 0.0, "formation_energy_with_spin_orbit_eV_per_atom": -2.903, "band_gap_with_spin_orbit_eV": 3.33, "dimensions_of_bonding": 3, "is_polar": false, "nearest_neighbours_Å": {"Ta–O": 1.9, "Mg–O": 2.06, "Mn–O": 2.13}, "neighbours": {"Mg": "6 O (3 at 2.06 and 3 at 2.19 Å) [MgO₆ octahedron, angles 80 to 104°]", "Mn": "6 O (3 at 2.13 and 3 at 2.25 Å) [MnO₆ octahedron, angles 77 to 101°]", "Ta": "6 O (3 at 1.90 and 3 at 2.12 Å) [TaO₆ octahedron, uneven bonds, angles 76 to 103°]", "O1": "2 Mg at 2.06 Å and 2 Ta at 2.12 Å", "O2": "1 Ta at 1.90 Å, 2 Mn at 2.13 and 2.25 Å and 1 Mg at 2.19 Å"}, "shortest_distances_of_other_pairs_Å": {"Ta–Ta": 2.99, "Mg–Mn": 3.02, "Mn–Mn": 3.07, "Mg–Ta": 3.09, "Mg–Mg": 3.46, "Mn–Ta": 3.51}, "lowest_mixture_of_other_formulas": [{"formula": "Mg4Ta2O9", "space_group": "P-3c1", "share_of_atoms": 0.5, "formation_energy_eV_per_atom": -3.187, "structure_is_from": "the Materials Project"}, {"formula": "Mn4Ta2O9", "space_group": "P-3c1", "share_of_atoms": 0.5, "formation_energy_eV_per_atom": -2.62, "structure_is_from": "the Materials Project"}], "energy_above_that_mixture_meV_per_atom": -2}, "notes_on_the_results": {"notes": ["Through its 6 O, Mg shares a face with 1 Mn, edges with 3 Ta, and corners with 3 Mg (Mg–O–Mg 115°), 3 Mn and 3 Ta. Through its 6 O, Mn shares a face with 1 Mg, edges with 3 Mn, and corners with 3 Mg and 6 Ta. Through its 6 O, Ta shares a face with 1 Ta, edges with 3 Mg, and corners with 3 Mg and 6 Mn.", "Occupations of the d shells' natural orbitals, out of 1 for each spin, with U = 1.7 eV on Mn: Mn, majority 1.00 × 2, 0.99, 0.98 × 2 and minority 0.09 × 2, 0.03 × 3.", "The band gap is indirect, from K to Γ. The least direct gap lies at Γ."]}, "run_times": {"relaxation_and_ground_state": ["The learned potential PET-OMat, first guess at the structure, which DFT may not use (30 atoms): 14 s on 4 vCPUs (Intel Xeon).", "r²SCAN+U single point, 4 runs (30 atoms, 36 k-points, spin-polarised): from 14 s to 21 s (both of those: light settings) on 4 vCPUs (AMD EPYC), summing to 74 s.", "r²SCAN+U single point, 8 runs (spin-polarised): from 7 s (30 atoms, 36 k-points, light settings) to 22 s (30 atoms, 144 k-points) on 16 vCPUs (AMD EPYC), summing to 2.0 min.", "r²SCAN+U relaxation, 2 runs (30 atoms, spin-polarised, 6 steps): 11 s (36 k-points) and 41 s (144 k-points) on 16 vCPUs (AMD EPYC).", "r²SCAN+U single point with band energies, 3 runs (30 atoms, spin-polarised): from 16 s (36 k-points, bands at 10 k-points) to 54 s (144 k-points, bands at 49 k-points) on 16 vCPUs (AMD EPYC), summing to 99 s.", "r²SCAN+U+SOC single point with band energies (30 atoms, 36 k-points, bands at 10 k-points): 31 s on 16 vCPUs (AMD EPYC).", "Together these used 86 vCPU-minutes."]}}